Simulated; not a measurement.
{"material": "a (100) superlattice of rutile TiO₂ and GeO₂, with 2 and 1 planes of cations in turn, stress-free", "wanted": "its energy against competing phases", "series": ["a (100) superlattice of rutile TiO₂ and another oxide, with 2 and 1 planes of cations in turn, stress-free: that oxide changes", "a (hkl) superlattice of rutile TiO₂ and GeO₂, with 2 and 1 planes of cations in turn, stress-free: the layers' plane changes", "a (100) superlattice of rutile TiO₂ and GeO₂, stress-free: the number of planes of each changes"], "method": "Plane-wave PAW DFT in VASP 6.6.1 (a patched build, r10), at 0 K and without spin, in a neutral periodic cell, Ti₈Ge₄O₂₄. It has a cutoff of 600 eV, mostly the GW potentials, a correction for Pulay stress, and 18 k-points, moved a quarter of a step off Γ. The learned potential PET-MAD searched for distortions from 34 shaken starts, and PBEsol relaxed its lowest minimum. Each functional relaxed the atoms and the lattice itself, and went on downhill wherever a vibration at Γ was unstable, alone or with a strain, whose stiffness was taken from the learned potential. So only distortions with this cell's period were tried. Each other phase has its own search and relaxations, in a cell and on a k-mesh of its own. HSE06's energies are for the r²SCAN+rVV10 structures, as PBEsol's on a fine k-mesh plus the hybrid's change from it on a coarse one.", "definitions": "A formula unit is that of the undoped host, TiO₂, with its share of any added or missing atoms. Energies have no zero-point or thermal part, and no surfaces. A cell's framework is the bonds of the cations on Ti's sites, up to 1.3 times each one's mean length. The cell counts as its phase while it keeps most of the ideal framework's bonds, gains few others, and keeps roughly its shape, so it may be tilted, distorted, or rebuilt around a dopant. Coordinations are Hoppe's effective ones. Other compounds of these elements, which weren't tried, may lie lower.", "known_errors": ["Against measurements, where the first method is judged by marks that were set beforehand.", "The enthalpy from undoped rutile to anatase, brookite and α-PbO₂-type TiO₂, in r²SCAN+rVV10, PBEsol, the LDA and HSE06: 3 changes are off by 169%, 287%, 240% and 305% of their mean size (mark 50%); the sign is right in 0, 0, 0 and 0 of 3 (mark 100%). That misses.", "No superlattice has a check against measurements.", "No energy of splitting has a check against measurements.", "In four cases, finer k-meshes moved these energies by up to 1.5 meV per formula unit (6% of that difference), and HSE06's by up to 4 meV (1% of that one).", "The learned potential slightly favours polar forms. Of the first 135 cells that were searched again from another seed, two ended lower, by 1 and 4 meV per formula unit. "], "a_formula_unit_could_split_into": {"rutile TiO₂": 0.667, "rutile GeO₂": 0.333}, "its energy over the compounds into which it could split, in meV per formula unit": {"r²SCAN+rVV10": 9.1, "PBEsol": -1.8, "LDA": 0.2, "HSE06": 12.9, "methods_agree_on_the_sign": "no"}, "each_phase_in_r²SCAN+rVV10": {"rutile": {"space_group": "Pnnm", "a_b_c_A": [4.538, 4.534, 2.919], "volume_per_formula_unit_A3": 30.03, "mean_bond_A_and_coordination": {"Ti": [1.947, 5.9], "Ge": [1.899, 6.0]}, "framework's_bonds": {"ideal": 72, "lost": 0, "new": 0}, "largest_shift_from_an_ideal_site_A": 0.07, "HSE06_gap_eV": 3.28}, "rutile TiO₂": {"space_group": "P4_2/mnm", "a_b_c_A": [4.584, 4.584, 2.951], "volume_per_formula_unit_A3": 31.0, "mean_bond_A_and_coordination": {"Ti": [1.954, 6.0]}, "framework's_bonds": {"ideal": 48, "lost": 0, "new": 0}, "largest_shift_from_an_ideal_site_A": 0.0, "HSE06_gap_eV": 3.4}, "rutile GeO₂": {"space_group": "P4_2/mnm", "a_b_c_A": [4.404, 4.404, 2.875], "volume_per_formula_unit_A3": 27.87, "mean_bond_A_and_coordination": {"Ge": [1.887, 6.0]}, "framework's_bonds": {"ideal": 48, "lost": 0, "new": 0}, "largest_shift_from_an_ideal_site_A": 0.0, "HSE06_gap_eV": 3.77}}, "run_times": ["a search with the learned potential PET-MAD, 3 runs (24 to 36 atoms): 45 to 87 s each on 16 vCPUs (AMD EPYC).", "PBEsol relaxation in VASP, 2 runs (36 atoms): 449 to 618 s each on 32 vCPUs (AMD EPYC).", "PBEsol forces on displaced atoms in VASP, 3 runs (36 atoms): 1,186 to 1,549 s each on 32 vCPUs (AMD EPYC, Intel Xeon).", "r²SCAN+rVV10 relaxation in VASP (36 atoms): 1,861 s on 32 vCPUs (AMD EPYC).", "PBEsol permittivity and Born charges by perturbation theory in VASP, 2 runs (36 atoms): 3,487 to 7,551 s each on 32 vCPUs (AMD EPYC).", "r²SCAN+rVV10 forces on displaced atoms in VASP, 4 runs (36 atoms): 1,449 to 1,995 s each on 32 vCPUs (AMD EPYC).", "r²SCAN+rVV10 forces on a crystal that slides across the grid in VASP, 4 runs (24 to 36 atoms): 154 to 708 s each on 16 vCPUs (Intel Xeon).", "r²SCAN+rVV10 relaxation under constant forces in VASP (36 atoms): 1,828 s on 32 vCPUs (AMD EPYC).", "r²SCAN+rVV10 levels on a fine mesh in VASP (36 atoms): 470 s on 32 vCPUs (AMD EPYC).", "PBEsol relaxation under constant forces in VASP (36 atoms): 495 s on 32 vCPUs (Intel Xeon).", "PBEsol levels on a fine mesh in VASP, 2 runs (36 atoms): 338 to 438 s each on 32 vCPUs (AMD EPYC).", "LDA relaxation in VASP (36 atoms): 817 s on 32 vCPUs (AMD EPYC).", "LDA forces on displaced atoms in VASP, 2 runs (36 atoms): 302 to 1,675 s each on 32 vCPUs (AMD EPYC, Intel Xeon).", "LDA permittivity and Born charges by perturbation theory in VASP (36 atoms): 2,297 s on 32 vCPUs (AMD EPYC).", "LDA relaxation under constant forces in VASP (36 atoms): 663 s on 32 vCPUs (AMD EPYC).", "LDA levels on a fine mesh in VASP (36 atoms): 279 s on 32 vCPUs (AMD EPYC).", "HSE06 single point in VASP, 3 runs (24 to 36 atoms): 557 to 1,880 s each on 32 vCPUs (AMD EPYC, Intel Xeon).", "dielectric-dependent hybrid single point in VASP (36 atoms): 1,791 s on 32 vCPUs (AMD EPYC).", "PBEsol relaxation in VASP, 6 runs (24 atoms): 185 to 577 s each on 16 vCPUs (AMD EPYC, Intel Xeon).", "PBEsol forces on displaced atoms in VASP, 9 runs (24 atoms): 512 to 931 s each on 16 vCPUs (AMD EPYC, Intel Xeon).", "r²SCAN+rVV10 relaxation in VASP, 4 runs (24 atoms): 936 to 1,492 s each on 16 vCPUs (AMD EPYC, Intel Xeon).", "PBEsol permittivity and Born charges by perturbation theory in VASP, 2 runs (24 atoms): 937 to 1,226 s each on 16 vCPUs (AMD EPYC).", "r²SCAN+rVV10 forces on displaced atoms in VASP, 4 runs (24 atoms): 676 to 924 s each on 16 vCPUs (AMD EPYC, Intel Xeon).", "LDA relaxation in VASP, 2 runs (24 atoms): 311 to 877 s each on 16 vCPUs (AMD EPYC).", "LDA forces on displaced atoms in VASP, 2 runs (24 atoms): 286 to 407 s each on 16 vCPUs (AMD EPYC, Intel Xeon).", "PBEsol levels on a fine mesh in VASP, 2 runs (24 atoms): 126 to 295 s each on 16 vCPUs (AMD EPYC, Intel Xeon)."]}